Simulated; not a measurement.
{"formula": "Ba5Ru2O9Br2", "space_group": "P6_3/mmc", "property": "relaxed structure and formation energy", "method": {"name": "r²SCAN", "program": "dft", "known_error": "On oxides and halides in our tests, it missed measured formation enthalpies by 0.07 eV per atom and volumes by 1% on average. Its competing phases and elements may have used one too. Put on one zero, their energies agreed within 0.13 meV per atom in nine of ten, but about one magnetic run in fifty ended in another state."}, "notes": ["A learned potential took the relaxation's first steps, and DFT finished it. No distortion of lower symmetry was looked for, except any that an order of spins or orbitals brings, so the crystal may be unstable against one.", "The hull is built from a list of measured and predicted phases of these elements, in the same method. Most of those were relaxed by a learned potential and then loosely by DFT, which in a few left the potential's cell as it was.", "In our tests the cohesive energies of 22 transition metals missed by 0.4 eV per atom on average, and a compound carries its elements' errors in proportion.", "A label such as Ba1 counts that element's sites, in the structure's order.", "The formation energy is relative to bcc Ba, hcp Ru, O₂ molecules and solid Br₂.", "Our list of phases has no other structure of this formula, so none was compared.", "Its gap is called direct or indirect in the zone of the magnetic cell, which is twice as large as the crystal's primitive cell and folds its bands.", "The calculation leaves out spin–orbit coupling, which is strong on Ru, and can change or remove the moments, and with them the order and any gap.", "r²SCAN can choose the wrong magnetic order, or give one to a crystal that really has none."], "caution": "Some of these results are doubtful; see the notes after them.", "values": {"formation_energy_eV_per_atom": -2.355, "energy_above_hull_meV_per_atom": 0, "cohesive_energy_eV_per_atom": 5.19, "band_gap_eV": 1.52, "gap_is_direct": false, "least_direct_gap_eV": 1.56, "density_g_per_cm3": 5.19, "volume_Å3_per_atom": 21.2, "magnetic_order": "antiferromagnetic", "kind_of_order_is_decided_in_this_method": true, "net_moment_μB_per_formula_unit": 0.0, "dimensions_of_bonding": 3, "is_polar": false, "nearest_neighbours_Å": {"Ru–O": 1.87, "Ba–O": 2.55, "Ba–Br": 3.29}, "neighbours": {"Ba1": "12 O at 2.93 Å [BaO₁₂ anticuboctahedron]", "Ba2": "3 O at 2.55 Å and 4 Br (1 at 3.44 and 3 at 3.54 Å)", "Ba3": "9 O (3 at 2.70 and 6 at 2.95 Å) and 1 Br at 3.29 Å", "Ru": "6 O (3 at 1.87 and 3 at 2.07 Å) [RuO₆ octahedron, uneven bonds, angles 79 to 97°]", "O1": "2 Ru at 2.07 Å (85° apart) and 4 Ba (2 at 2.70 and 2 at 2.93 Å)", "O2": "1 Ru at 1.87 Å and 4 Ba (1 at 2.55, 1 at 2.93 and 2 at 2.95 Å)", "Br": "5 Ba (1 at 3.29, 1 at 3.44 and 3 at 3.54 Å)"}, "shortest_distances_of_other_pairs_Å": {"Ru–Ru": 2.81, "Ba–Ru": 3.42, "Ba–Ba": 3.91}, "lowest_mixture_of_other_formulas": [{"formula": "Ba7Ru4O15Br2", "space_group": "R-3m", "share_of_atoms": 0.479, "formation_energy_eV_per_atom": -2.247, "structure_is_from": "the Materials Project"}, {"formula": "Ba5Ru2O9(O2)", "space_group": "C2/c", "share_of_atoms": 0.308, "formation_energy_eV_per_atom": -2.271, "structure_is_from": "the Materials Project"}, {"formula": "Ba4OBr6", "space_group": "P6_3mc", "share_of_atoms": 0.141, "formation_energy_eV_per_atom": -2.667, "structure_is_from": "the Materials Project"}, {"formula": "Ba5Ru2O10", "space_group": "C222_1", "share_of_atoms": 0.073, "formation_energy_eV_per_atom": -2.357, "structure_is_by_analogy": true}], "energy_above_that_mixture_meV_per_atom": -34}, "structure": {"cell": {"a": 5.847, "c": 25.781}, "sites": [["Ba", "2c", "1/3", "2/3", 0.25], ["Ba", "4f", "1/3", "2/3", 0.0873], ["Ba", "4f", "1/3", "2/3", 0.6735], ["Ru", "4e", 0, 0, 0.1955], ["O", "6h", 0.8493, 0.6986, 0.25], ["O", "12k", 0.1598, 0.3196, 0.1588], ["Br", "4f", "1/3", "2/3", 0.546]], "relaxed_in": "r²SCAN", "before_relaxation": {"source": "a calculated one from the Materials Project", "space_group": "P6_3/mmc", "cell": {"a": 5.937, "c": 25.928}, "sites": [["Ba", "2c", "1/3", "2/3", 0.25], ["Ba", "4f", "1/3", "2/3", 0.0863], ["Ba", "4f", "1/3", "2/3", 0.6735], ["Ru", "4e", 0, 0, 0.1949], ["O", "6h", 0.8491, 0.6982, 0.25], ["O", "12k", 0.1598, 0.3196, 0.1579], ["Br", "4f", "1/3", "2/3", 0.546]]}}, "notes_on_the_results": {"notes": ["Through its 12 O, Ba1 shares faces with 8 Ba and 6 Ru, and corners with 6 Ba. Through its 3 O and 4 Br, Ba2 shares faces with 4 Ba, edges with 3 Ba, and corners with 7 Ba and 3 Ru. Through its 9 O and 1 Br, Ba3 shares faces with 7 Ba and 3 Ru, and corners with 7 Ba and 3 Ru. Through its 6 O, Ru shares faces with 6 Ba and 1 Ru, and corners with 6 Ba.", "The Ba₅Ru₂O₁₀ in the mixture lies 10 meV per atom below a measured form, which is in space group P6_3/mmc (COD 4030644).", "The relaxed crystal is itself among the listed phases, one from the Materials Project, and the Materials Project or the COD lists a sample in its space group.", "Against the structure on which the magnetic orders were first compared, the lowest one's relaxation shifts atoms by up to 0.13 Å.", "Without a U, the gap in r²SCAN of a compound with moments on an open d shell can be several times too narrow."]}, "run_times": {"relaxation_and_ground_state": ["The learned potential PET-MAD, first guess at the structure, which DFT may not use (36 atoms): 11 s on 4 vCPUs (AMD EPYC).", "r²SCAN single point, 2 runs (36 atoms): 21 s (50 k-points, light settings) and 35 s (16 k-points, spin-polarised) on 4 vCPUs (AMD EPYC).", "r²SCAN single point, 13 runs (spin-polarised): from 17 s (36 atoms, 50 k-points, light settings) to 66 s (72 atoms, 36 k-points, light settings) on 16 vCPUs (AMD EPYC), summing to 8.5 min.", "r²SCAN relaxation, 2 runs (spin-polarised): 36 s (36 atoms, 50 k-points, 6 steps) and 65 s (72 atoms, 8 k-points, 7 steps) on 16 vCPUs (AMD EPYC).", "r²SCAN single point with band energies, 2 runs (72 atoms, 30 k-points, spin-polarised): 77 s (bands at 16 k-points) and 2.0 min (bands at 28 k-points) on 16 vCPUs (AMD EPYC).", "Together these used 3.7 vCPU-hours."]}}